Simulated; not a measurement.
{"formula": "La2Ni4GeP3", "space_group": "P-4m2", "property": "phonon-limited electrical resistivity", "method": {"name": "Harmonic phonons and their coupling to the electrons by linear response in r²SCAN, without spin–orbit coupling, and then the Boltzmann equation, whose result our own script scales to the converged plasma energy", "program": "dft", "known_error": "In our tests it gave 0.35 to 1.6 times the measured resistivities of 37 compounds, and typically 0.85 times."}, "notes": ["The mesh of phonons stands for a supercell 12 Å wide. The electrons' smearing of 0.4 eV, with which the phonons were calculated, can hide a weak charge-density wave. For the sums over the Fermi surface, the phonons and their coupling were interpolated onto a much denser mesh.", "The resistivity that is given without an axis is the inverse of the conductivity's mean over directions, the mean free path is a mean too, and the plasma energy a root mean square.", "In our tests on 20 superconductors, λ in r²SCAN was typically 1.5 times the value inferred from experiment."], "caution": "Some of these results are doubtful; see the notes after them.", "values": {"resistivity_300K_microohm_cm": 46, "resistivity_by_axis_300K_microohm_cm": {"a": 40, "c": 72}, "resistivity_rise_300K_percent_per_K": 0.36, "resistivity_77K_microohm_cm": 8.0, "resistivity_of_8nm_wire_along_best_of_three_axes_300K_microohm_cm": 56, "current_weighted_mean_free_path_300K_nm": 4.2, "drude_lifetime_300K_fs": 7.6, "electronic_thermal_conductivity_by_wiedemann_franz_300K_W_per_m_K": 16, "plasma_energy_eV": 3.7, "plasma_energy_by_axis_eV": {"a": 4.2, "c": 2.7}, "root_mean_square_fermi_speed_1e6_m_per_s": 0.39, "states_of_both_spins_at_fermi_level_per_eV_per_atom": 0.55, "electron_phonon_coupling_lambda": 0.61, "transport_electron_phonon_coupling": 0.69, "phonon_energy_below_which_half_of_the_transport_coupling_lies_meV": 12, "phonon_energy_below_which_half_of_the_resistivity_at_77K_lies_meV": 9.7}, "structure": {"cell": {"a": 4.081, "c": 9.439}, "sites": [["La", "2g", 0, 0.5, 0.2452], ["Ni", "1a", 0, 0, 0], ["Ni", "1b", 0.5, 0.5, 0], ["Ni", "2g", 0, 0.5, 0.6237], ["Ge", "1c", 0.5, 0.5, 0.5], ["P", "1d", 0, 0, 0.5], ["P", "2g", 0, 0.5, 0.8745]], "relaxed_in": "r²SCAN", "starting_structure": "a calculated one from the Alexandria database"}, "ground_state": {"method": "r²SCAN", "program": "dft", "energy_above_hull_meV_per_atom": 31, "magnetic_order": "none"}, "notes_on_the_results": {"notes": ["The density of states is averaged over much less than 0.1 eV, and a mean over that range differs from it.", "In μΩ cm, the resistivity is 1207 times the transport coupling, λ_tr, over the square of the plasma energy in eV, times 0.96 for how fully 300 K excites the phonons, and times 0.81 for the rest: the current favours the states that scatter least, and the bands change within kT of the Fermi level. The rise with temperature and the value at 77 K are by Ziman's formula, which at 77 K lay 10 to 80% above the full Boltzmann equation in our tests.", "The wire is a square one along a, the best of three directions at right angles, whose walls scatter every electron diffusely. Wires in other directions may differ: in our two tests on cubic metals, they gave up to 7% more in NiAl, and about twice as much in ReO₃.", "The mean free path isn't scaled to the converged plasma energy, and its convergence with the mesh for the Fermi surface wasn't checked. With an eighth of the points on the mesh for the Fermi surface, the resistivity comes out 1% lower, and the wire's differs by 1%. The density of states on the mesh for the Fermi surface is 4% above the converged one, so λ is probably about as much too high. The figure that is given for the states at the Fermi level is the converged one, and not the mesh's. The phonons' own mesh wasn't refined. At q = (0, 0, 0.5), q = (0.5, 0, 0.5) and q = (0.5, 0.5, 0.5) in the reciprocal axes of the cell that is given, where a distortion would double the primitive cell, the phonons are merely interpolated, so an instability there could be missed."]}, "run_times": {"this_property": ["r²SCAN single point, 2 runs (10 atoms): 5 s (64 k-points) and 13 s (576 k-points) on 4 vCPUs (AMD EPYC).", "r²SCAN relaxation (10 atoms, 256 k-points, 4 steps): 8 s on 16 vCPUs (Intel Xeon).", "r²SCAN DFPT electron–phonon coupling with its ground state, Boltzmann resistivity and Eliashberg equations (10 atoms, 216 k-points, 8-point q-mesh, 4,096-point fine k- and q-mesh): 32 min on 60 vCPUs (Intel Xeon).", "Together these used 32 vCPU-hours."]}}